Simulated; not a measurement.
{"formula": "ScZrRuRh", "space_group": "F-43m", "property": "Mössbauer parameters", "of": {"nucleus": "99Ru"}, "method": {"name": "r²SCAN", "program": "dft", "known_error": "In our tests its isomer shifts missed 11 measured ones by 0.06 mm/s on average, of a range of 1.9."}, "notes": ["The parameters are for atoms at rest. Velocities are for the γ ray of 89.4 keV.", "The isomer shift is against Ru metal, from the density at the nucleus by a straight line that is fitted to the measured shifts of 11 sites. Four of those are complex ions, which we calculated in salts of our own choice."], "values": {"sites": {"Ru": {"isomer_shift_mm_per_s": -0.09, "quadrupole_coupling_mm_per_s": 0}}}, "structure": {"cell": {"a": 6.472}, "sites": [["Sc", "4a", 0, 0, 0], ["Zr", "4b", 0.5, 0.5, 0.5], ["Ru", "4c", 0.25, 0.25, 0.25], ["Rh", "4d", 0.75, 0.75, 0.75]], "relaxed_in": "r²SCAN", "starting_structure": "a calculated one from the Alexandria database"}, "ground_state": {"method": "r²SCAN", "program": "dft", "energy_above_hull_meV_per_atom": 36, "magnetic_order": "none"}, "notes_on_the_results": {"notes": ["By Löwdin's projections, Ru's d orbitals hold 7.54 electrons. These counts move charge from anions to cations, so they compare only between sites with like neighbours, and to about 0.03 electron."]}, "run_times": {"this_property": ["r²SCAN single point with electric field gradients, 2 runs (4 atoms): 12 s (18×18×18 k-mesh) and 27 s (25×25×25 k-mesh) on 4 vCPUs (AMD EPYC).", "r²SCAN single point (4 atoms, 15×15×15 k-mesh): 12 s on 4 vCPUs (AMD EPYC).", "Together these used 3.4 vCPU-minutes."]}}